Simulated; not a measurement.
{"formula": "AuSe4S2Br2", "space_group": "P-1", "property": "effective masses", "method": {"name": "r²SCAN+rVV10 without spin–orbit coupling or phonons, as the bare bands' conductivity masses, averaged over each edge's carriers at 300 K", "program": "The DFT code and BoltzTraP2 26.3.1"}, "notes": ["A carrier's mass is the harmonic mean over directions.", "The distance to the next band is the least at one k-point, among the states within 0.1 eV of the edge.", "Spin–orbit coupling on its heavy atoms can change the masses markedly.", "The moments are held in their order, which a real crystal may have lost at 300 K. Another order, even of nearly the same energy, can halve or double a heavy mass.", "The remaining notes are on the crystal's structure and ground state.", "r²SCAN+rVV10 can choose the wrong magnetic order, or give one to a crystal that really has none."], "caution": "Some of these results are doubtful; see the notes after them.", "structure": {"cell": {"a": 4.321, "b": 7.555, "c": 7.897, "alpha": 67.32, "beta": 88.76, "gamma": 84.13}, "sites": [["Au", "1a", 0, 0, 0], ["Se", "2i", 0.0783, 0.5231, 0.7575], ["Se", "2i", 0.1671, 0.7238, 0.2973], ["S", "2i", 0.1283, 0.2312, 0.4818], ["Br", "2i", 0.4271, 0.8264, 0.8612]], "relaxed_in": "r²SCAN+rVV10", "starting_structure": "a calculated one, made by putting other elements into a structure from the Materials Project or the Crystallography Open Database and relaxing it with the learned potential PET-OMat"}, "values": {"electron_mass_mₑ": 3.6, "electron_masses_by_direction_mₑ": {"at 14° from c": 1.8, "at 25° from [1−11]": 6.3, "at 21° from [110]": 8.4}, "electron_density_of_states_mass_mₑ": 4.2, "effective_density_of_conduction_states_at_300_K_per_cm3": 2.2e+20, "distance_to_the_next_conduction_band_of_its_spin_eV": 0.68, "hole_mass_mₑ": 2.5, "hole_masses_by_direction_mₑ": {"at 19° from [1−10]": 1.2, "at 15° from the normal to the ab plane": 3.5, "at 18° from [110]": 17}, "hole_density_of_states_mass_mₑ": 6.1, "effective_density_of_valence_states_at_300_K_per_cm3": 3.8e+20, "distance_to_the_next_valence_band_of_its_spin_eV": 0.47}, "ground_state": {"method": "r²SCAN+rVV10", "program": "dft", "energy_above_hull_meV_per_atom": 51, "magnetic_order": "antiferromagnetic"}, "notes_on_the_results": {"notes": ["The gap of these bands, 0.35 eV, is well under HSE06's, 0.98, so their edges may be other states than the real ones, or have other shapes.", "The magnetic cell is twice as large as the crystal's primitive cell. That folds the bands, so the next band can be the same one, brought from another wavevector.", "The remaining notes are on the crystal's structure and ground state.", "The crystal's relaxation moved far from the starting structure.", "In r²SCAN+rVV10, a gap as narrow as this crystal's is often half the real one, or less."], "on_the_method": {"known_error": "We have no test on magnets or on bands as narrow as its electrons', whose masses depend strongly on the functional, and whose real carriers often hop as small polarons."}}, "run_times": {"this_property": ["r²SCAN+rVV10 single point with band energies, 6 runs (18 atoms, 100 k-points, spin-polarised): from 31 s (bands at 2 k-points) to 3.5 min (bands at 320 k-points) on 16 vCPUs, summing to 9.0 min.", "BoltzTraP2, band interpolation and Boltzmann transport (18 atoms, 4 bands, 575 irreducible k-points): 6 s on 4 vCPUs (Intel Xeon).", "Together these used 2.4 vCPU-hours."]}}